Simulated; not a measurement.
{"formula": "LaNiN3", "space_group": "C2/m", "property": "effective masses", "method": {"name": "r²SCAN without spin–orbit coupling or phonons, as the bare bands' conductivity masses, averaged over each edge's carriers at 300 K", "program": "The DFT code and BoltzTraP2 26.3.1", "known_error": "We have no test on the edges of a gap that may lie between d levels, whose masses depend strongly on the functional."}, "notes": ["A carrier's mass is the harmonic mean over directions.", "The distance to the next band is the least at one k-point, among the states within 0.1 eV of the edge.", "Coordinates of k are in the reciprocal axes of the conventional cell."], "caution": "Some of these results are doubtful; see the notes after them.", "values": {"electron_mass_mₑ": 1.6, "electron_masses_by_direction_mₑ": {"along b": 1.0, "along c": 1.1, "normal to the bc plane": 14}, "electron_density_of_states_mass_mₑ": 3.1, "effective_density_of_conduction_states_at_300_K_per_cm3": 1.3e+20, "conduction_bottom_at": "zone-boundary point k = (0.5, 0.5, 0)", "distance_to_the_next_conduction_band_eV": 0.08, "hole_mass_mₑ": 0.89, "hole_masses_by_direction_mₑ": {"at 2° from [101]": 0.39, "at 20° from [10−1]": 1.9, "along b": 3.8}, "hole_density_of_states_mass_mₑ": 1.2, "effective_density_of_valence_states_at_300_K_per_cm3": 3.5e+19, "valence_top_at": "zone-boundary point k = (0, 0, 0.5)", "distance_to_the_next_valence_band_eV": 0.75}, "structure": {"cell": {"a": 10.706, "b": 3.96, "c": 7.822, "beta": 105.59}, "sites": [["La", "4i", 0.1584, 0, 0.3139], ["Ni", "4i", 0.4392, 0, 0.3266], ["N", "4i", 0.3515, 0, 0.952], ["N", "4i", 0.3702, 0, 0.5256], ["N", "4i", 0.3879, 0, 0.105]], "relaxed_in": "r²SCAN", "starting_structure": "a calculated one, made by putting other elements into a structure from the Materials Project or the Crystallography Open Database and relaxing it with the learned potential PET-OMat"}, "ground_state": {"method": "r²SCAN", "program": "dft", "energy_above_hull_meV_per_atom": 48, "magnetic_order": "none"}, "notes_on_the_results": {"notes": ["The gap of these bands, 0.41 eV, is well under HSE06's with spin–orbit coupling, 1.09, but HSE06 can overstate the gaps of such compounds, so either may be the nearer.", "The remaining notes are on the crystal's structure and ground state.", "In r²SCAN, a gap as narrow as this crystal's is often half the real one, or less."]}, "run_times": {"this_property": ["r²SCAN single point with band energies, 5 runs (10 atoms, 162 k-points): from 7 s (bands at 112 k-points) to 13 s (bands at 320 k-points) on 16 vCPUs (AMD EPYC), summing to 50 s.", "BoltzTraP2, band interpolation and Boltzmann transport (10 atoms, 3 bands, 637 irreducible k-points): 10 s on 4 vCPUs (AMD EPYC).", "Together these used 14 vCPU-minutes."]}}